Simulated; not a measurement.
{"material": "amorphous SiO₂/largely crystalline HfO₂ with an oxide layer of Tm, at 3.6×10¹⁴ cations/cm²", "family": "thinner and thicker dipole layers between amorphous silica and largely crystalline hafnia", "design": {"dopant": "Tm", "codopant": null, "share": 50, "cations": 4}, "added_cations_1e14_per_cm2": {"Tm": 3.63}, "method": "Learned potentials made this structure. NEP89 quenched the two films, and PET-MAD relaxed them, and then, with every mass set to 25 u, melted the middle of the stack at 5000 K, held it at 3200 K for 4.5 ps, cooled it to 1400 K in 9 ps and then to 100 K, and relaxed it. r²SCAN in our DFT code at 500 eV (PAW, Γ point, dipole correction) then relaxed it for up to 12 steps, towards 0.12 eV/Å. Atoms tagged 0 stayed where the potentials put them, and those tagged 2 moved as one body. The undoped stacks' and crystalline oxides' values were calculated beforehand in our DFT code, with the same PAW files. A threshold shift is the vacuum step of a blank, which is the same stack with a layer of HfO₂, less this stack's. The learned potential is poor for open 4f shells, so it melted Lu in place of Tm, and only the DFT relaxation tells the two apart. There Tm is trivalent, with its 4f electrons held in the core, so their levels are left out of the gap. The blank's layer has as many cations as this one. What HSE06 adds to the blank is taken from a blank with eight. No cell was tested for whether bonds still join the silica to the hafnia.", "check_against_measurements": "At this dose the method failed its check. With La, Al and Y, mean shifts from the blank were 0.165 V off, where predicting no shift gives 0.166, though the three came out in the measured order. From the stack with no layer, which wasn't the check's zero, they were 0.05 V off. The measured values were interpolated or scaled from other doses, and the other elements and quantities are unchecked at this one. No measured shift was compared for Tm.", "limits": "There is no silicon channel, gate metal or fixed charge, and the layer was put at the interface by hand. The potentials have no explicit long-range electrostatics. PET-MAD's energies favour large dipoles more than r²SCAN's do, so it probably exaggerates differences between layers. The slab's free faces can set its gap. The melt's height is fixed by an assumed volume for each oxide, which the added thickness mostly repeats.", "note": "This is one small glass. Its step scatters from glass to glass by 0.6 to 1.2 V, depending on the layer, so only the mean of many is a prediction. A state's shares are as our DFT code divides it among the atoms, and another division would give other shares.", "caution": "Some of these results are doubtful; see the notes after them.", "zero_of_the_shifts": "The blank only adds HfO₂ to HfO₂, which should shift nothing, yet its vacuum step lies 0.21 ± 0.05 V from that of the stack with no layer, for an unknown cause. So the zero of these shifts is unsure by about that much, and those from the blank were mostly more negative than the measured ones. This layer's mean shift is negative from the blank and positive from the stack with no layer, so the calculation doesn't show which way it moves a threshold.", "threshold_shift_of_all_cells_V": {"mean": -0.012, "standard_error": 0.068, "cells": 128, "mean_from_the_stack_with_no_layer": 0.201}, "r2SCAN": {"vacuum_step_hafnia_less_silica_eV": -2.306, "slab_gap_eV": 3.561, "highest_filled_state_shares": {"Si": 0.0, "O": 0.94, "Hf": 0.03, "Tm": 0.02}, "lowest_empty_state_shares": {"Si": 0.0, "O": 0.4, "Hf": 0.6, "Tm": 0.0}, "threshold_shift_V": 1.239, "largest_force_left_eV_per_angstrom": 0.099, "dopants": {"Tm": {"effective_coordination_number": 4.99, "oxygen_bond_angstrom": 2.199, "share_of_its_oxygens_on_Si": 0.42, "share_of_its_oxygens_on_Hf": 0.68}}, "Si_O_Si_bridges": 43, "oxygens_on_one_Si": 11, "O_O_bonds": 0}, "structure_from_the_learned_potentials": {"cell_angstrom": [10.5, 10.5, 28.0], "elements": "Si Si Si O O Si O Si O O O O O Si O Si O Si O O O Si O O Si O O O O O Si Si Si O Si Si O Si O O O O Si O Si O O O O O Si Si O O O Si Si O O O Si O O Si O O O O O O O O Hf O O O Hf O O O O O O O O O O O Hf Hf O O O O Hf O Hf Hf Hf Hf Hf O O O O Hf O Hf O Hf Hf O O O O Hf O O Hf O Hf Hf Hf O O Hf Hf O Hf Hf O O O O Hf O O O O O O O O O Tm Tm O O O O O Tm O Tm", "tags": "1000001001111010101000100000111111001100000110100011111111101111011010001222122122122221111112211121212112121222112111222112211122122121112212211111111111", "positions_angstrom": [[4.919, 6.3, 12.025], [4.351, 6.326, 8.9], [2.448, 8.462, 8.051], [2.838, 4.144, 6.211], [7.627, 9.33, 5.354], [5.653, 1.527, 7.801], [5.129, 0.821, 9.113], [7.677, 0.293, 6.048], [6.146, 0.677, 6.481], [7.062, 7.587, 15.022], [5.748, 9.704, 13.149], [4.115, 6.355, 10.52], [5.95, 7.586, 11.639], [7.079, 5.138, 6.154], [10.173, 0.725, 14.58], [1.261, 4.443, 6.461], [2.241, 4.488, 10.291], [0.442, 7.311, 6.402], [4.556, 9.535, 10.819], [1.574, 8.473, 6.668], [0.241, 3.421, 5.66], [9.214, 2.897, 5.976], [7.255, 9.798, 10.927], [8.537, 1.519, 5.317], [8.112, 7.9, 5.984], [5.745, 7.101, 8.742], [7.882, 7.853, 7.605], [10.353, 6.924, 7.853], [10.251, 3.788, 10.425], [9.559, 10.487, 12.076], [0.038, 7.632, 9.352], [8.848, 10.078, 10.673], [7.592, 5.032, 11.161], [0.308, 6.245, 10.136], [7.291, 6.694, 8.594], [4.309, 4.074, 6.89], [4.546, 1.736, 12.433], [8.846, 8.821, 18.041], [3.362, 9.729, 8.399], [4.557, 2.524, 7.202], [8.149, 4.062, 5.592], [8.451, 0.153, 7.466], [8.473, 1.536, 8.334], [9.475, 8.688, 10.008], [3.912, 10.489, 9.71], [7.405, 5.312, 7.746], [1.417, 8.467, 9.298], [3.285, 7.091, 7.966], [7.002, 2.208, 8.404], [9.685, 7.836, 5.549], [5.922, 9.171, 11.621], [10.064, 4.048, 12.041], [7.864, 6.211, 10.04], [3.67, 5.034, 12.528], [8.827, 5.102, 12.267], [9.354, 1.16, 13.231], [3.007, 1.318, 12.039], [8.994, 0.92, 9.75], [0.908, 4.843, 12.565], [4.376, 4.826, 8.324], [2.33, 4.402, 11.893], [5.823, 3.798, 14.209], [2.35, 2.819, 12.374], [0.78, 4.756, 9.633], [0.984, 4.418, 8.081], [2.857, 0.963, 10.453], [2.219, 0.254, 12.924], [9.368, 2.627, 7.574], [9.926, 2.624, 12.75], [7.318, 6.586, 5.419], [1.026, 5.926, 5.823], [5.529, 4.662, 5.964], [1.643, 9.818, 18.481], [3.778, 6.386, 20.86], [6.265, 1.14, 22.619], [3.778, 9.885, 20.862], [6.556, 2.991, 18.496], [6.308, 6.386, 20.663], [1.06, 6.382, 20.684], [7.537, 7.87, 18.184], [6.264, 4.637, 22.617], [3.466, 1.132, 22.68], [8.122, 2.528, 17.384], [8.705, 8.134, 22.683], [1.02, 4.632, 22.64], [6.265, 8.142, 22.613], [9.035, 2.879, 20.868], [7.792, 1.389, 13.496], [6.151, 9.747, 18.453], [1.599, 9.874, 14.638], [5.128, 8.075, 19.023], [10.254, 4.562, 19.015], [2.927, 2.554, 17.845], [6.307, 9.893, 20.658], [2.317, 6.383, 22.263], [7.433, 3.48, 10.832], [0.895, 6.43, 18.491], [9.103, 4.412, 17.076], [10.152, 1.131, 21.163], [5.276, 8.721, 14.73], [7.558, 9.884, 22.247], [1.148, 10.407, 16.657], [1.062, 9.884, 20.682], [5.107, 4.63, 19.037], [3.36, 1.433, 15.23], [2.317, 2.881, 22.263], [4.922, 6.806, 13.723], [10.15, 4.63, 21.165], [8.148, 10.277, 18.334], [7.558, 6.384, 22.25], [2.317, 9.883, 22.264], [9.034, 9.882, 20.866], [10.076, 8.277, 18.989], [2.088, 7.921, 18.24], [6.31, 2.882, 20.66], [1.118, 2.985, 18.536], [3.131, 4.577, 15.528], [3.451, 10.385, 18.278], [7.558, 2.88, 22.249], [3.465, 8.133, 22.679], [4.896, 4.635, 21.144], [3.798, 4.404, 17.271], [6.208, 6.367, 18.535], [1.062, 2.877, 20.681], [3.78, 2.884, 20.864], [6.282, 5.649, 14.896], [4.182, 1.137, 16.913], [10.192, 6.22, 16.896], [4.895, 8.137, 21.141], [4.897, 1.135, 21.143], [5.604, 1.167, 18.891], [1.021, 8.134, 22.64], [8.704, 4.63, 22.681], [2.207, 4.945, 18.368], [10.151, 8.133, 21.165], [0.094, 3.021, 16.817], [0.262, 1.121, 18.887], [9.325, 9.029, 16.536], [1.021, 1.135, 22.64], [8.707, 1.13, 22.682], [3.37, 9.017, 15.047], [9.035, 6.383, 20.871], [3.464, 4.635, 22.678], [5.376, 5.88, 16.717], [6.476, 2.604, 12.506], [9.675, 0.944, 16.694], [8.201, 5.196, 15.453], [0.446, 8.354, 14.354], [5.619, 10.017, 16.52], [7.592, 4.87, 18.384], [6.208, 5.233, 12.046], [9.336, 7.377, 15.21], [5.29, 2.932, 16.942], [3.781, 3.2, 14.153]]}, "structure_after_r2SCAN": {"cell_angstrom": [10.5, 10.5, 28.0], "elements": "Si Si Si O O Si O Si O O O O O Si O Si O Si O O O Si O O Si O O O O O Si Si Si O Si Si O Si O O O O Si O Si O O O O O Si Si O O O Si Si O O O Si O O Si O O O O O O O O Hf O O O Hf O O O O O O O O O O O Hf Hf O O O O Hf O Hf Hf Hf Hf Hf O O O O Hf O Hf O Hf Hf O O O O Hf O O Hf O Hf Hf Hf O O Hf Hf O Hf Hf O O O O Hf O O O O O O O O O Tm Tm O O O O O Tm O Tm", "tags": "1000001001111010101000100000111111001100000110100011111111101111011010001222122122122221111112211121212112121222112111222112211122122121112212211111111111", "positions_angstrom": [[4.923, 6.219, 11.996], [4.351, 6.326, 8.9], [2.448, 8.462, 8.051], [2.838, 4.144, 6.211], [7.627, 9.33, 5.354], [5.653, 1.527, 7.801], [5.154, 0.808, 9.119], [7.677, 0.293, 6.048], [6.146, 0.677, 6.481], [7.118, 7.368, 14.858], [5.782, 9.627, 13.125], [4.107, 6.311, 10.52], [5.945, 7.528, 11.617], [7.079, 5.138, 6.154], [10.232, 0.574, 14.486], [1.261, 4.443, 6.461], [2.241, 4.413, 10.275], [0.442, 7.311, 6.402], [4.564, 9.502, 10.799], [1.574, 8.473, 6.668], [0.241, 3.421, 5.66], [9.214, 2.897, 5.976], [7.26, 9.753, 10.9], [8.537, 1.519, 5.317], [8.112, 7.9, 5.984], [5.745, 7.101, 8.742], [7.882, 7.853, 7.605], [10.353, 6.924, 7.853], [10.251, 3.745, 10.408], [9.608, 10.415, 12.009], [0.057, 7.6, 9.352], [8.853, 10.035, 10.625], [7.628, 5.005, 11.154], [0.323, 6.214, 10.138], [7.291, 6.694, 8.594], [4.309, 4.074, 6.89], [4.528, 1.603, 12.349], [8.89, 8.529, 17.855], [3.362, 9.729, 8.399], [4.557, 2.524, 7.202], [8.149, 4.062, 5.592], [8.451, 0.153, 7.466], [8.473, 1.536, 8.334], [9.469, 8.649, 9.969], [3.934, 10.467, 9.691], [7.405, 5.312, 7.746], [1.43, 8.44, 9.307], [3.285, 7.091, 7.966], [7.002, 2.208, 8.404], [9.685, 7.836, 5.549], [5.93, 9.111, 11.587], [10.08, 3.98, 12.022], [7.87, 6.194, 10.042], [3.721, 4.868, 12.468], [8.868, 5.066, 12.266], [9.398, 1.06, 13.173], [2.984, 1.206, 11.964], [8.98, 0.907, 9.748], [0.936, 4.75, 12.555], [4.376, 4.826, 8.324], [2.347, 4.291, 11.866], [5.847, 3.592, 14.094], [2.33, 2.7, 12.337], [0.783, 4.725, 9.63], [0.984, 4.418, 8.081], [2.832, 0.924, 10.374], [2.216, 0.099, 12.805], [9.368, 2.627, 7.574], [9.931, 2.557, 12.736], [7.318, 6.586, 5.419], [1.026, 5.926, 5.823], [5.529, 4.662, 5.964], [1.668, 9.55, 18.335], [3.836, 6.113, 20.705], [6.323, 0.866, 22.464], [3.836, 9.612, 20.706], [6.582, 2.729, 18.334], [6.366, 6.113, 20.507], [1.118, 6.109, 20.528], [7.579, 7.59, 18.018], [6.322, 4.364, 22.461], [3.524, 0.859, 22.525], [8.152, 2.262, 17.25], [8.763, 7.86, 22.527], [1.078, 4.359, 22.484], [6.323, 7.869, 22.457], [9.092, 2.606, 20.713], [7.838, 1.264, 13.458], [6.217, 9.481, 18.315], [1.636, 9.692, 14.511], [5.186, 7.812, 18.872], [10.286, 4.301, 18.866], [2.972, 2.305, 17.72], [6.365, 9.62, 20.503], [2.375, 6.11, 22.108], [7.474, 3.463, 10.795], [0.936, 6.165, 18.325], [9.143, 4.158, 16.923], [10.21, 0.857, 21.007], [5.312, 8.543, 14.637], [7.616, 9.611, 22.092], [1.159, 10.149, 16.53], [1.12, 9.611, 20.527], [5.153, 4.367, 18.892], [3.338, 1.219, 15.124], [2.374, 2.608, 22.107], [4.884, 6.672, 13.676], [10.207, 4.357, 21.01], [8.216, 9.994, 18.168], [7.616, 6.11, 22.094], [2.375, 9.61, 22.108], [9.092, 9.608, 20.711], [10.104, 7.996, 18.828], [2.128, 7.654, 18.113], [6.367, 2.609, 20.505], [1.158, 2.727, 18.384], [3.109, 4.379, 15.448], [3.461, 10.14, 18.149], [7.615, 2.607, 22.094], [3.523, 7.86, 22.524], [4.954, 4.362, 20.988], [3.836, 4.154, 17.152], [6.254, 6.099, 18.369], [1.12, 2.604, 20.525], [3.838, 2.611, 20.709], [6.33, 5.449, 14.726], [4.2, 0.877, 16.774], [10.243, 5.948, 16.727], [4.953, 7.864, 20.986], [4.955, 0.862, 20.987], [5.647, 0.898, 18.751], [1.079, 7.861, 22.485], [8.762, 4.357, 22.525], [2.244, 4.678, 18.251], [10.208, 7.86, 21.01], [0.127, 2.755, 16.686], [0.297, 0.86, 18.755], [9.365, 8.736, 16.357], [1.079, 0.862, 22.484], [8.765, 0.856, 22.526], [3.408, 8.854, 14.942], [9.093, 6.109, 20.715], [3.522, 4.361, 22.522], [5.428, 5.622, 16.565], [6.51, 2.424, 12.386], [9.685, 0.689, 16.586], [8.222, 4.941, 15.317], [0.513, 8.16, 14.19], [5.664, 9.78, 16.404], [7.632, 4.605, 18.223], [6.264, 5.206, 12.075], [9.405, 7.113, 14.989], [5.318, 2.667, 16.786], [3.799, 3.015, 14.072]]}, "notes_on_the_results": {"known_limit": "Where our DFT code holds a lanthanide's 4f shell in the core, it uses pslibrary's PAW files with an added f projector. That projector was set by agreement with VASP, so a repeat in VASP isn't wholly independent. "}, "run_times": ["melt and quench of 2 cells with the learned potential PET-MAD, 64 runs (154 atoms): 1,906 to 5,126 s each on 4 vCPUs (AMD EPYC, Intel Xeon).", "r²SCAN relaxation in our DFT code, 128 runs (154 atoms): 114 to 823 s each on 16 vCPUs (AMD EPYC, Intel Xeon).", "HSE06 single point in our DFT code, 4 runs (154 atoms): 477 to 564 s each on 16 vCPUs (AMD EPYC)."]}